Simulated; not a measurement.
{"formula": "WMoS4", "space_group": "Amm2", "property": "point defect", "of": {"defect": "Mo vacancy"}, "method": {"name": "r²SCAN+rVV10 supercell at one k-point, searched from several starting structures in PBEsol, corrected for its size, and set against HSE06's band edges", "program": "VASP 6.6.1, with our DFT code for the band edges and the permittivity, and pydefect 0.10.1 for the correction", "known_error": "This sort of defect wasn't checked systematically, but donors' levels deeper than 0.1 eV were 0.4 eV from measured ones on average, and anion vacancies' 0.6 eV; formation energies were 0.5 eV off for Schottky and Frenkel pairs, nearly all in halides, and a like calculation of neutral oxygen vacancies was 0.8 eV off."}, "notes": ["Charges from +2 to −4 were calculated, in a supercell of 54 atoms whose images lie 9.5 Å apart. There, at one mean-value k-point, away from Γ, VASP relaxed 51 defect structures with PBEsol, and then, with r²SCAN+rVV10, the best at each charge that the defect held. A relaxation stops, often at its first step in the second functional, once it is predicted to gain under 4 meV more in the first or 8 meV in the second, and that gain is counted. One that runs out of steps may have up to 50 meV left. The size correction (after Kumagai and Oba) uses a static permittivity of 5.3 to 14.0 by axis.", "The remaining notes are on the crystal's structure and ground state.", "The gap in r²SCAN+rVV10 is typically 20 to 30% too narrow, by our tests."], "caution": "Some of these results are doubtful; see the notes after them.", "values": {"host_band_gap_eV": 1.53, "stable_charges": [0, -1, -2, -3], "further_charges_may_be_stable": true, "transition_levels": [{"charges": "0/-1", "above_valence_band_eV": 0.45, "below_conduction_band_eV": 1.08}, {"charges": "-1/-2", "above_valence_band_eV": 0.87, "below_conduction_band_eV": 0.66}, {"charges": "-2/-3", "above_valence_band_eV": 1.39, "below_conduction_band_eV": 0.14}], "formation_energy_with_fermi_level_at_valence_band_top_eV": {"+2": 5.01, "+1": 4.31, "0": 4.13, "-1": 4.58, "-2": 5.44, "-3": 6.84, "-4": 8.64}, "formation_energy_with_fermi_level_in_mid_gap_eV": 3.81, "growth_for_these_energies": {"favours_the_defect": "most", "chemical_potentials_from_elements_at_0_K_eV": {"Mo": -2.97}, "in_equilibrium_with": ["elemental S", "solid MoS₂ from the Materials Project"]}, "opposite_growth": {"chemical_potentials_from_elements_at_0_K_eV": {"Mo": -0.23}, "in_equilibrium_with": ["elemental W", "solid MoS₂ from the Materials Project", "solid WS₂ from the Materials Project"], "adds_to_formation_energy_eV": 2.75}, "unpaired_electrons": {"0": 0, "-1": 1, "-2": 2, "-3": 1}, "capture_of_a_carrier": {"charge_before": -2, "captures": "hole", "zero_phonon_line_eV": 0.87, "relaxation_energy_eV": 0.05, "mean_phonon_energy_meV": null, "huang_rhys_factor": null, "classical_barrier_to_nonradiative_capture_eV": null, "emission_peak_if_radiative_eV": 0.82, "emission_width_at_300_K_eV": 0.12}}, "structure": {"cell": {"a": 3.179, "b": 12.642, "c": 5.488}, "sites": [["W", "2a", 0, 0, 0], ["Mo", "2b", 0.5, 0, 0.4978], ["S", "4d", 0, 0.1233, 0.3319], ["S", "4e", 0.5, 0.1231, 0.8329]], "relaxed_in": "r²SCAN+rVV10", "starting_structure": "a calculated one from the Open Quantum Materials Database"}, "ground_state": {"method": "r²SCAN+rVV10", "program": "our DFT code", "energy_above_hull_meV_per_atom": 3, "magnetic_order": "none"}, "notes_on_the_results": {"notes": ["Aligned by the mean electrostatic potential, HSE06's valence-band top lies 0.26 eV below r²SCAN+rVV10's, and its conduction-band bottom 0.14 eV above r²SCAN+rVV10's, whose gap is 1.13 eV with the supercell's settings. These values leave out spin–orbit coupling, which narrows the ground state's gap by 0.04 eV. Unless it is said below, a deep level stays put while those edges move, so its depth changes by that edge's shift.", "No positive state was found to be stable in the gap (though the crossing (+1/0) lies only 0.18 eV inside the valence band).", "At a charge of −3, with one unpaired electron and 70% of the atoms' spin on two W and two Mo, its 6 nearest S (at first 2.41 Å away) move about 0.05 Å outwards. At a charge of −2, with two unpaired electrons and 82% of the atoms' spin on two Mo and four W, its 6 nearest S (at first 2.41 Å away) move about 0.05 Å outwards. At a charge of −1, with one unpaired electron and 69% of the atoms' spin on two Mo and two W, its 6 nearest S (at first 2.41 Å away) move about 0.05 Å outwards. At a charge of 0, its 6 nearest S (at first 2.41 Å away) move about 0.05 Å outwards.", "These energies put the crystal 3 meV per atom above its competing phases of other formulas, which is within the functional's error, so it is taken as level with them, which narrows the chemical potentials' range or fixes them.", "At a charge of −2 the defect can capture a hole from the valence-band top, which frees 0.87 eV. The atoms then move, by 1.1 amu^½ Å in mass-weighted distance, and give 0.05 eV to phonons, so the emission peaks at 0.82 eV. They relax too little within the cell for the phonons' energy to be told from noise, but by a classical estimate the band is 0.12 eV wide at half its height at 300 K. As it came, that energy is 29 meV, for a Huang–Rhys factor of 1.7, which is only for information. The two states' parabolas cross 3.4 eV up, which is the classical barrier to capture without light. Any error in HSE06's gap passes into these energies. With so little relaxation the barrier can't be told from noise either. In our tests in GaN, this method's emission peaks were 0.15 to 0.9 eV too low.", "At a charge of −2 or above, the vacancy's holes can bond the anions around it in many ways. So further starting structures brought those anions together, or moved one towards the empty site. The most promising new structures, if any, were also relaxed in r²SCAN+rVV10, and count where it finds them clearly lower. A still lower one isn't ruled out. That near the conduction-band bottom, and at so high a charge, (−2/−3) may not lie in the gap at all, given the error of the correction for the cell's size.", "The closed shell at a charge of −4 didn't come out stable, but may be, since in r²SCAN the size correction and the valence-band top's move to HSE06's come to over two thirds of its level's height.", "At a charge of −4, where it isn't stable, the last carriers may be the band's own, which only so small a cell holds near the defect. The size correction reaches 3.7 eV, so the energy at a charge of −3 and −4 is less sure. The level (−2/−3) lies inside r²SCAN's own conduction band, and would leave the gap if it moved with that edge to HSE06's. Each charge's spin was chosen at a k-point that splits degenerate levels, and in PBEsol unless another came close there, so a higher one may be the true one.", "The remaining notes are on the crystal's structure and ground state.", "The crystal's relaxation moved far from the starting structure."]}, "run_times": {"this_property": ["Our DFT code, r²SCAN single point, 2 runs (6 atoms): 4 s (105 k-points) and 7 s (324 k-points) on 4 vCPUs (AMD EPYC).", "Our DFT code, r²SCAN single point with band energies, 4 runs (6 atoms): from 5 s (105 k-points, bands at 39 k-points) to 9 s (243 k-points, bands at 4 k-points) on 4 vCPUs (AMD EPYC), summing to 31 s.", "Our DFT code, HSE06 single point with band energies (6 atoms, 150 k-points, bands at 4 k-points): 50 s on 16 vCPUs (AMD EPYC).", "Our DFT code, r²SCAN DFPT Γ-point phonons, permittivity and Born charges with their ground state (6 atoms, 168 k-points, further k-points of its own for the field's response): 18 s on 16 vCPUs (AMD EPYC).", "pydefect, finite-size charge corrections, 54 runs: 2 to 4 s each on 4 vCPUs, summing to 2.4 min.", "Its runs, timed or not, include those on the perfect crystal, and any on an element, but not those behind its hull of competing phases."]}}